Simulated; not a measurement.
{"formula": "CsTl2In3Br6", "space_group": "C2/m", "property": "Bader charges", "method": {"name": "r²SCAN+rVV10, with Bader's analysis of the density", "program": "our DFT code", "known_error": "In our tests on over 100 crystals, our DFT code's and VASP's mean charges of an element differed by 0.01 e in the median, and by about 0.3 e at most, in perchlorates, where our DFT code's match a calculation with all the electrons."}, "notes": ["A Bader charge is not an oxidation state: in a salt it's usually smaller, and in an alloy it also counts how the atoms share the space.", "Our own script averages the atoms' charges, and gives any maximum of the density on a bond between two like atoms of a non-metal or metalloid to those atoms.", "The values leave out spin–orbit coupling.", "The remaining notes are on the crystal's structure and ground state.", "Without spin–orbit coupling, the gap in r²SCAN+rVV10 of a halide of Tl or Pb is typically about 10% too narrow.", "With spin–orbit coupling a gap in r²SCAN+rVV10 is usually too narrow, so it needn't be nearer the real one than the gap without."], "caution": "The crystal's structure or ground state is in some doubt; see the notes after the results.", "structure": {"cell": {"a": 16.89, "b": 5.619, "c": 8.257, "beta": 91.37}, "sites": [["Cs", "2a", 0, 0, 0], ["Tl", "4i", 0.3361, 0, 0.5382], ["In", "2c", 0, 0, 0.5], ["In", "4i", 0.3217, 0, 0.0671], ["Br", "4i", 0.1694, 0, 0.744], ["Br", "4i", 0.171, 0, 0.2604], ["Br", "4i", 0.507, 0, 0.7329]], "relaxed_in": "r²SCAN+rVV10", "starting_structure": "a calculated one from the Alexandria database"}, "values": {"mean_charges_e": {"Cs": 0.81, "Tl": 0.67, "In": 0.71, "Br": -0.71}, "mean_basin_volumes_Å3": {"Cs": 34.2, "Tl": 29.5, "In": 29.9, "Br": 34.8}}, "ground_state": {"method": "r²SCAN+rVV10", "program": "our DFT code", "energy_above_hull_meV_per_atom": 38, "magnetic_order": "none"}, "notes_on_the_results": {"notes": ["The remaining notes are on the crystal's structure and ground state.", "The crystal's relaxation moved far from the starting structure."]}, "run_times": {"this_property": ["Our DFT code, r²SCAN+rVV10 single point with Bader charges (12 atoms, 120 k-points): 19 s on 16 vCPUs (Intel Xeon)."]}}